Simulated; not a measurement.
{"formula": "CsNi2S3", "space_group": "P-3m1", "property": "orbital make-up of the electronic states", "method": {"name": "r²SCAN, with Löwdin's projections of the states", "program": "our DFT code", "known_error": "In our tests on 61 crystals, our DFT code and VASP agreed within 0.05 eV on a centre and 1 point on a share nine times in ten, but another choice of orbitals often changes a share by 10 to 60% of itself, and typically moves a centre by 0.1 eV, or by 0.3 for an early metal's d and 0.7 for a metal's p."}, "notes": ["Our DFT code projects the states on free atoms' orbitals, made orthogonal by Löwdin's method, and our own script averages over energy, so counts and shares are approximate.", "A shell's centre is the mean energy of the middle 80% of its filled states, over all its element's atoms, and its marks are the means around their 10% and 90% points. Its count includes its share of the bonds, so a formally empty shell has one too.", "Energies are from the valence-band top, and states are counted down to −12 eV, or −17 for Cs 5p and S 3p. A shell may have gaps between its marks, so its centre is a mean and needn't be a level. Weight in a distant band can pull a mark far out, and the centre too.", "The shares of the highest filled and the lowest empty state are means over any states that are degenerate with them. Those within 0.3 eV can differ, since a flatter band nearby can outweigh that state.", "The rest of the states lies in shells that aren't named, such as most elements' outer s, or in no orbital, as between the atoms. Most metals' empty p shells aren't projected on, so their neighbours' counts and shares take in part of that weight.", "The empty d shell of Cs isn't projected on, so the other atoms' shares take in part of that weight.", "These states are calculated without spin–orbit coupling, which would split Cs 5p."], "values": {"filled_shells": {"Cs 5p": {"electrons_per_atom": 6.0, "centre_eV": -8.83, "lower_mark_eV": -9.2, "upper_mark_eV": -8.5}, "Ni 3d": {"electrons_per_atom": 8.7, "centre_eV": -1.53, "lower_mark_eV": -4.0, "upper_mark_eV": -0.2}, "S 3p": {"electrons_per_atom": 4.7, "centre_eV": -3.24, "lower_mark_eV": -5.3, "upper_mark_eV": -0.6}}, "shares_within_0.3_eV_of_the_valence_band_top_percent": {"Ni 3d": 70, "S 3p": 26, "the rest": 4}, "shares_within_0.3_eV_of_the_conduction_band_bottom_percent": {"S 3p": 52, "Ni 3d": 40, "the rest": 8}, "shares_of_the_highest_filled_state_percent": {"Ni 3d": 88, "S 3p": 6, "the rest": 6}, "shares_of_the_lowest_empty_state_percent": {"S 3p": 47, "Ni 3d": 44, "the rest": 9}}, "structure": {"cell": {"a": 6.648, "c": 7.209}, "sites": [["Cs", "2d", "1/3", "2/3", 0.4067], ["Ni", "1a", 0, 0, 0], ["Ni", "3e", 0.5, 0, 0], ["S", "6i", 0.1712, 0.8288, 0.8454]], "relaxed_in": "r²SCAN", "starting_structure": "a calculated one from the Alexandria database"}, "ground_state": {"method": "r²SCAN", "program": "our DFT code", "energy_above_hull_meV_per_atom": 17, "magnetic_order": "none"}, "notes_on_the_results": {"notes": ["The highest energy at which Cs 5p holds most of the states is −8.48 eV, and the next band begins 2.00 eV above that.", "The remaining notes are on the crystal's structure and ground state.", "At its size, the gap in r²SCAN is typically 20 to 40% too narrow, by our tests, and can be under half the real one."]}, "run_times": {"this_property": ["Our DFT code, r²SCAN single point with density of states (12 atoms, 100 k-points, 800-point k-mesh for the density of states): 21 s on 16 vCPUs (Intel Xeon)."]}}